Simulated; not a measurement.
{"formula": "SrLaAsTe", "space_group": "R3m", "property": "large polarons", "method": {"name": "r²SCAN+rVV10, by Fröhlich's model and Feynman's solution of it, from the band masses, the Born charges and the vibrations at Γ, with the response to a field in r²SCAN", "program": "dft", "known_error": "In our tests on six simple semiconductors and halides, the electrons' coupling lay within 20% of the value that follows from measurements in five (listed by Devreese, arXiv:cond-mat/0004497) and was half of it in CuCl (whose measured phonon we took from memory), and holes, edges of d or f bands and compounds of Pb, Bi or Po weren't tested."}, "notes": ["Spin–orbit coupling is left out. Where an edge is made of the levels of As or Te, other than s levels, it can change that carrier's mass severalfold, and the other values change with the mass.", "Masses are in electron masses, at the polar phonons' energy from each band edge, and α is the Fröhlich coupling. The model leaves out short-range forces, which can trap a carrier whatever its α.", "Here k is in the reciprocal vectors of the cell that is given.", "The remaining notes are on the crystal's structure and ground state.", "Without spin–orbit coupling, a narrow gap in r²SCAN+rVV10 of a compound of Sb, Te, Hg or Tl can be too wide as well as too narrow.", "With spin–orbit coupling a gap in r²SCAN+rVV10 is usually too narrow, so it needn't be nearer the real one than the gap without."], "caution": "Some of these results are doubtful; see the notes after them.", "values": {"electron_frohlich_coupling": 0.996, "electron_polaron_binding_meV": 23, "electron_polaron_mass_m_e": 0.45, "hole_frohlich_coupling": 1.1, "hole_polaron_binding_meV": 26, "hole_polaron_mass_m_e": 0.66, "mean_longitudinal_polar_phonon_meV": 23}, "structure": {"cell": {"a": 4.511, "c": 22.513}, "sites": [["Sr", "3a", 0, 0, 0], ["La", "3a", 0, 0, 0.4833], ["As", "3a", 0, 0, 0.7485], ["Te", "3a", 0, 0, 0.241]], "relaxed_in": "r²SCAN+rVV10", "starting_structure": "a calculated one from the Alexandria database"}, "ground_state": {"method": "r²SCAN+rVV10", "program": "dft", "energy_above_hull_meV_per_atom": 73, "magnetic_order": "none"}, "notes_on_the_results": {"notes": ["ε∞ is 8.15 and ε₀ is 16.9, and 1/ε∞ − 1/ε₀, as a mean over directions, is 0.0632. The longitudinal polar modes that screen most lie at about 24 meV.", "Electrons, at the zone-boundary point k = (0, 0.5, 1): the conductivity mass is 0.36, and α uses ⟨√m⟩² = 0.42. Summed over the polar modes, α is 1.00, and with a mean phonon of 23 meV the length √(ħ/2mω) is 19.8 Å. The polaron is bound by 23.4 meV, and its mass is 0.45. With the band's anisotropy, the coupling is taken to add to the polaron's mass as α = 1.17 would in a round band. By direction and band, the masses run from about 0.26 to 1.7 or more, so one mass stands for them only roughly.", "Holes, at Γ: the conductivity mass is 0.54, and α uses ⟨√m⟩² = 0.52, over 2 bands. Summed over the polar modes, α is 1.10, and with a mean phonon of 23 meV the length √(ħ/2mω) is 17.8 Å. The polaron is bound by 25.9 meV, and its mass is 0.66. By direction and band, the masses run from about 0.28 to 0.91 or more, so one mass stands for them only roughly.", "With so narrow a calculated gap, ε∞ and a light band's mass can be far off, and the polarons' values with them."]}, "run_times": {"this_property": ["r²SCAN+rVV10 finite-difference Γ-point phonons with their ground state (4 atoms, 196 k-points): 28 s on 16 vCPUs (Intel Xeon).", "r²SCAN DFPT permittivity and Born charges with their ground state (4 atoms, 196 k-points, further k-points of its own for the field's response): 63 s on 4 vCPUs (AMD EPYC).", "r²SCAN+rVV10 single point with band energies, 2 runs (4 atoms, 64 k-points): 13 s (bands at 56 k-points) and 17 s (bands at 98 k-points) on 4 vCPUs (Intel Xeon).", "Together these used 14 vCPU-minutes."]}}